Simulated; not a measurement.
{"formula": "BeSiN2", "space_group": "Pna2_1", "property": "relaxed structure and ground state", "method": {"name": "PBE", "program": "dft", "in_general": "The crystal is relaxed with density functional theory in a plane-wave PAW code, using PBE, a GGA functional, with spin. DFT starts from a learned potential's guess (PET-MAD or PET-OMat) where that lies near the starting structure, and from the starting structure too where the guess goes far. A few collinear magnetic orders are tried wherever a moment survives, and the relaxation keeps the starting symmetry unless such an order lowers it. All this is at 0 K, for perfectly ordered crystals, without zero-point energy, spin–orbit coupling, a Hubbard U or long-range dispersion forces."}, "structure": {"cell": {"a": 5, "b": 5.775, "c": 4.701}, "sites": [["Be", "4a", 0.0831, 0.1252, 0], ["Si", "4a", 0.0852, 0.625, -0.0005], ["N", "4a", 0.0841, 0.1273, 0.3785], ["N", "4a", 0.0796, 0.6229, 0.3746]], "relaxed_in": "PBE", "starting_structure": "a measured one from the Crystallography Open Database", "before_relaxation": {"space_group": "Pna2_1", "cell": {"a": 4.977, "b": 5.747, "c": 4.674}, "sites": [["Be", "4a", 0.083, 0.125, 0], ["Si", "4a", 0.083, 0.625, 0], ["N", "4a", 0.083, 0.125, 0.376], ["N", "4a", 0.083, 0.625, 0.376]]}}, "values": {"volume_Å3_per_atom": 8.48, "density_g_per_cm3": 3.19, "formation_energy_eV_per_atom": -1.193, "band_gap_eV": 5.15, "least_direct_gap_eV": 5.3, "magnetic_order": "none"}, "measured": ["Measured at an unlisted temperature: a = 4.977 Å, b = 5.747 Å and c = 4.674 Å (Eckerlin, Zeitschrift für anorganische und allgemeine Chemie 353, 225, 1967; COD 1535904). The relaxed volume is 1.5% larger. In the measured cell, the relaxed fractional coordinates put every atom within 0.03 Å of its measured place."], "notes_on_the_results": {"notes": ["Relaxed BeSiN₂: space group Pna2_1, 16 atoms in the primitive cell, 8.48 Å³ per atom, 3.19 g/cm³", "Neighbours: Be has 4 N (1 at 1.77, 2 at 1.78 and 1 at 1.79 Å) [BeN₄ tetrahedron]. Si has 4 N (2 at 1.75 and 2 at 1.76 Å) [SiN₄ tetrahedron]. N1 has 2 Si at 1.75 and 1.76 Å and 2 Be at 1.78 Å. N2 has 2 Si at 1.75 and 1.76 Å and 2 Be at 1.77 and 1.79 Å. The shortest Be–Si distance is 2.87 Å, Be–Be 2.88 Å and Si–Si 2.89 Å.", "Formation energy: −1.193 eV per atom, from hcp Be (space group P6_3/mmc), Si (space group Fd-3m) and N₂ molecules.", "Magnetism: no moments survive from a start with parallel spins.", "Band gap (PBE): 5.15 eV, indirect, from Γ to a point near k = (0, 0.35, 0). The least direct gap is 5.30 eV, at a point near k = (0, 0.28, 0). Here k is in the reciprocal axes of the conventional cell."]}, "run_times": {"this_calculation": ["PBE single point, 2 runs (16 atoms): 17 s (72 k-points, spin-polarised) and 20 s (300 k-points) on 4 vCPUs (AMD EPYC).", "PBE relaxation (16 atoms, 72 k-points, 5 steps): 15 s on 4 vCPUs (AMD EPYC).", "PBE single point with band energies, 3 runs (16 atoms, 72 k-points): from 8 s (bands at 7 k-points) to 25 s (bands at 95 k-points) on 4 vCPUs (AMD EPYC), summing to 44 s.", "Together these used 6.4 vCPU-minutes."]}}